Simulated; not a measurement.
{"formula": "Ag4Au3Zn", "space_group": "C2/m", "property": "plasma frequency and Fermi velocity", "method": {"name": "r²SCAN", "program": "The DFT code and BoltzTraP2 26.3.1", "known_error": "In our tests on 28 metals, its plasma frequencies missed the measured ones by 13% in the median and were mostly too high, most of all in the magnets Fe and FeSn, at 1.7 and 2.6 times the measured."}, "notes": ["BoltzTraP2 interpolated the bands from 9417 irreducible k-points. The sums over the Fermi surface are at 300 K, without spin–orbit coupling. The plasma frequency is Drude's, unscreened. All electrons are taken to have one mean free path λ, which isn't calculated. Correlations that make electrons heavier are left out."], "values": {"plasma_frequency_eV": 7.91, "rms_fermi_velocity_1e5_m_per_s": 12.2, "resistivity_times_mean_free_path_1e-16_ohm_m2": 10.0, "lowest_plasma_frequency_eV": 7.47, "highest_plasma_frequency_eV": 8.19, "resistivity_times_mean_free_path_along_best_axis_1e-16_ohm_m2": 9.18, "resistivity_times_mean_free_path_along_worst_axis_1e-16_ohm_m2": 11.8}, "structure": {"cell": {"a": 19.435, "b": 2.928, "c": 4.92, "beta": 104.07}, "sites": [["Ag", "4i", 0.1202, 0, 0.4714], ["Ag", "4i", 0.3753, 0, 0.0288], ["Au", "2a", 0, 0, 0], ["Au", "4i", 0.2509, 0, 0.253], ["Zn", "2d", 0, 0.5, 0.5]], "relaxed_in": "r²SCAN", "starting_structure": "a calculated one from the Alexandria database"}, "ground_state": {"method": "r²SCAN", "program": "dft", "energy_above_hull_meV_per_atom": 47, "magnetic_order": "none"}, "notes_on_the_results": {"notes": ["The plasma frequency is 8.19 eV along c, 8.06 along b and 7.47 normal to the bc plane, with a root mean square of 7.91. On their own k-mesh, these sums have 0.27 states per eV and atom at the Fermi level.", "The resistivity times λ is 9.18 × 10⁻¹⁶ Ω m² along b, 9.47 along c and 11.8 normal to the bc plane, with a harmonic mean of 10.0."]}, "run_times": {"this_property": ["r²SCAN single point with band energies, 22 runs (8 atoms, 405 k-points): from 12 s (bands at 153 k-points) to 58 s (bands at 767 k-points) on 16 vCPUs, summing to 7.0 min.", "BoltzTraP2, band interpolation and Boltzmann transport, 4 runs (8 atoms): from 9 s (6 bands, 414 irreducible k-points) to 62 s (6 bands, 3,066 irreducible k-points) on 4 vCPUs (AMD EPYC), summing to 98 s.", "BoltzTraP2, band interpolation and Boltzmann transport (8 atoms, 6 bands, 9,417 irreducible k-points): 4.4 min on 32 vCPUs (Intel Xeon).", "Together these used 4.3 vCPU-hours."]}}